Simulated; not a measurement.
{"formula": "V6SiSb", "space_group": "Pm-3", "property": "orbital make-up of the electronic states", "method": {"name": "r²SCAN, with Löwdin's projections of the states", "program": "our DFT code", "known_error": "In our tests on 61 crystals, our DFT code and VASP agreed within 0.05 eV on a centre and 1 point on a share nine times in ten, but another choice of orbitals often changes a share by 10 to 60% of itself, and typically moves a centre by 0.1 eV, or by 0.3 for an early metal's d and 0.7 for a metal's p."}, "notes": ["Our DFT code projects the states on free atoms' orbitals, made orthogonal by Löwdin's method, and our own script averages over energy, so counts and shares are approximate.", "A shell's centre is the mean energy of the middle 80% of its filled states, over all its element's atoms, and its marks are the means around their 10% and 90% points. Its count includes its share of the bonds, so a formally empty shell has one too.", "Energies are from the Fermi level, and states are counted down to −17 eV. A shell may have gaps between its marks, so its centre is a mean and needn't be a level. Weight in a distant band can pull a mark far out, and the centre too.", "Densities of states are of both spins, and are converged to about 5%, except beside narrow peaks and in dips. Those at the Fermi level are averaged over about 0.1 eV, so beside a steep edge they take in its tail.", "The rest of the states lies in shells that aren't named, such as most elements' outer s, or in no orbital, as between the atoms. Most metals' empty p shells aren't projected on, so their neighbours' counts and shares take in part of that weight.", "These states are calculated without spin–orbit coupling, which would split Sb 5p."], "values": {"filled_shells": {"V 3d": {"electrons_per_atom": 4.1, "centre_eV": -1.41, "lower_mark_eV": -3.9, "upper_mark_eV": -0.2}, "Si 3p": {"electrons_per_atom": 3.2, "centre_eV": -3.33, "lower_mark_eV": -5.2, "upper_mark_eV": -1.5}, "Sb 5s": {"electrons_per_atom": 1.4, "centre_eV": -10.98, "lower_mark_eV": -11.4, "upper_mark_eV": -8.1}, "Sb 5p": {"electrons_per_atom": 3.7, "centre_eV": -4.46, "lower_mark_eV": -5.7, "upper_mark_eV": -2.0}}, "states_at_the_fermi_level_per_eV_per_atom": 1.06, "mean_states_per_eV_per_atom_in_ranges_from_the_fermi_level": {"−1.5 to 0 eV": 1.24, "−0.3 to 0 eV": 1.81, "0 to 0.3 eV": 0.48, "0 to 1.5 eV": 0.59}, "shares_at_the_fermi_level_percent": {"V 3d": 89, "Si 3p": 1, "Sb 5p": 1, "the rest": 9}, "states_at_the_fermi_level_per_eV_per_atom_of_its_element": {"V 3d": 1.25, "Si 3p": 0.12, "Sb 5s": 0.011, "Sb 5p": 0.092}}, "structure": {"cell": {"a": 4.799}, "sites": [["V", "6f", 0.2365, 0, 0.5], ["Si", "1a", 0, 0, 0], ["Sb", "1b", 0.5, 0.5, 0.5]], "relaxed_in": "r²SCAN", "starting_structure": "a calculated one, made by putting other elements into a structure from the Materials Project or the Crystallography Open Database and relaxing it with the learned potential PET-OMat"}, "ground_state": {"method": "r²SCAN", "program": "our DFT code", "energy_above_hull_meV_per_atom": 25, "magnetic_order": "none"}, "notes_on_the_results": {"notes": ["Within 1.5 eV of the Fermi level the density of states, per eV and atom and averaged over about 0.1 eV, is highest (1.79) at −0.20 eV. It stays above half of that from −1.08 to +0.08 eV. Within 1.5 eV of the Fermi level it is lowest (0.27) at +0.30 eV."]}, "run_times": {"this_property": ["Our DFT code, r²SCAN single point with density of states (8 atoms, 8×8×8 k-mesh, 14×14×14 k-mesh for the density of states): 27 s on 4 vCPUs (AMD EPYC)."]}}